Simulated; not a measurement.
{"formula": "BiTiRuO6", "space_group": "P312", "property": "refractive index and optical absorption", "method": {"name": "r²SCAN by independent particles, moved to HSE06's gap, without excitons, local fields, phonons or spin–orbit coupling", "program": "dft", "known_error": "We have no test on magnets, and in our tests on 54 other crystals with direct gaps over 1.2 eV, it missed the refractive index measured below the gap by 3% on average."}, "notes": ["Spin–orbit coupling, which is left out, may change the gap and this spectrum.", "The onsets share the error of HSE06's gap. In our one test on a magnet of a 4d or 5d metal HSE06's gap was about 2 eV wider than the measured one, and in 44 magnetic insulators of 3d metals it missed by 0.7 eV on average.", "The remaining notes are on the crystal's structure and ground state.", "The ground state's two gaps alone don't show whether spin–orbit coupling has inverted the bands.", "With spin–orbit coupling a gap in r²SCAN is usually too narrow, unless the bands are inverted, so it needn't be nearer the real one than the gap without.", "The magnetic orders were compared without spin–orbit coupling, which is strong on Ru, and can change which is lowest.", "r²SCAN can choose the wrong magnetic order, or give one to a crystal that really has none."], "caution": "Some of these results are doubtful; see the notes after them.", "structure": {"cell": {"a": 5.147, "c": 4.957}, "sites": [["Bi", "1a", 0, 0, 0], ["Ti", "1d", "1/3", "2/3", 0.5], ["Ru", "1f", "2/3", "1/3", 0.5], ["O", "6l", 0.3692, 0.0012, 0.2837]], "relaxed_in": "r²SCAN", "starting_structure": "a calculated one, made by putting other elements into a structure from the Materials Project or the Crystallography Open Database and relaxing it with the learned potential PET-OMat"}, "values": {"refractive_index_at_long_wavelengths": 2.76, "electronic_permittivity": 7.62, "refractive_index_at_589_nm": 3.46, "refractive_index_at_589_nm_by_polarisation": {"across c": 3.41, "along c": 3.57}, "birefringence_at_long_wavelengths": 0.048, "birefringence_at_589_nm": 0.582, "abbe_number": null, "onset_of_direct_absorption_at_1_per_μm_eV": 1.74, "onset_above_band_gap_eV": 0.31, "onset_of_direct_absorption_at_10_per_μm_eV": 2.04, "direct_absorption_at_589_nm_per_μm": 18, "efficiency_of_an_ideal_solar_cell_0.5_μm_thick_by_direct_absorption_percent": 24.1}, "ground_state": {"method": "r²SCAN", "program": "dft", "energy_above_hull_meV_per_atom": 0, "magnetic_order": "antiferromagnetic"}, "notes_on_the_results": {"notes": ["Every transition is moved up by 0.70 eV, which makes the least direct gap 1.44 eV, as in HSE06. That is also its band gap, to within 0.02 eV.", "The transition across r²SCAN's least direct gap is weak: its Kane energy 2|p|²/m is 0.04 eV, as a mean over polarisations (0.06 across c and 0.02 along c). No transition at that point up to 3.0 eV higher has a mean Kane energy of 1 eV.", "Direct absorption that is under 1 per μm, but can still matter in a thick piece, begins at the least direct gap of 1.44 eV.", "Some polarisation reaches 1 per μm at 1.67 eV, and at 1.85 eV all of them do, a spread of 0.18 eV. By axis, it is first reached at 1.71 eV across c and 1.82 eV along c.", "Up to 8 eV, the mean ε₂, smoothed, has peaks of 5.4 at 2.4 eV, 7.4 at 3.9 eV and 7.4 at 6.1 eV.", "Light of 589 nm lies above the direct gap, so the index there is the real part of a complex one, which we haven't tested and which can change fast with the wavelength. The mean index doesn't rise from 656 nm to 486, where it is 3.39 and 2.60, so it has no Abbe number.", "Sunlight (AM1.5G) offers 31.6 mA/cm² above the band gap of 1.43 eV, of which a film 500 nm thick on a mirror, with no reflection at its front, absorbs 23.2. With only the radiative loss of a perfect absorber with that gap, a film's efficiency would be 24.1%.", "In a magnet one shift for all transitions is crude, and those within an ion's own shell, which colour many such crystals, are missing. With Bi, spin–orbit coupling could lower the edge by as much as 1.2 eV. If p, d or f levels of Bi form a band edge, spin–orbit coupling mixes them, which can brighten a weak or forbidden transition, though not one that parity forbids, and can shrink the spread between polarisations.", "The order of its spins splits polarisations that the given structure makes alike, so the spread of the onsets is unsure, and the birefringence may owe something to that order.", "The remaining notes are on the crystal's structure and ground state.", "Without a U, the gap in r²SCAN of a compound with moments on an open d shell can be several times too narrow."]}, "run_times": {"this_property": ["HSE06 single point with band energies (18 atoms, 36 k-points, bands at 7 k-points, spin-polarised): 67 s on 16 vCPUs (AMD EPYC).", "r²SCAN single point with independent-particle optics, 2 runs (18 atoms, 180 k-points, spin-polarised): 29 s (1 k-point for the optics, 44 empty bands) and 10 min (71 empty bands) on 16 vCPUs (AMD EPYC).", "Together these used 3.1 vCPU-hours."]}}